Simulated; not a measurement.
{"formula": "La2IrInC", "space_group": "P4/mmm", "property": "relaxed structure and formation energy", "method": {"name": "r²SCAN", "program": "dft", "known_error": "On alloys and other crystals with few anions or none in our tests, it missed measured formation enthalpies by 0.05 eV per atom and volumes by 1.5% on average. Its competing phases and elements may have used any of our builds. Put on one zero, their energies agreed within 0.13 meV per atom in nine of ten, but about one magnetic run in fifty ended in another state."}, "notes": ["A learned potential took the relaxation's first steps, and DFT finished it. No distortion of lower symmetry was looked for, except any that an order of spins or orbitals brings, so the crystal may be unstable against one.", "The values with spin–orbit coupling rest on a further run, with no atom moved. All the others leave it out.", "The hull is built from a list of measured and predicted phases of these elements, in the same method. Most of those were relaxed by a learned potential and then loosely by DFT, which in a few left the potential's cell as it was.", "In our tests the cohesive energies of 22 transition metals missed by 0.4 eV per atom on average, and a compound carries its elements' errors in proportion.", "The states at the Fermi level are averaged over about 0.1 eV.", "Our list of phases has no other structure of this formula, so none was compared."], "values": {"formation_energy_eV_per_atom": -0.551, "energy_above_hull_meV_per_atom": 83, "cohesive_energy_eV_per_atom": 5.55, "band_gap_eV": 0.0, "states_at_fermi_level_per_eV_per_atom": 0.61, "unenhanced_sommerfeld_coefficient_mJ_per_K2_per_mol_of_atoms": 1.43, "density_g_per_cm3": 8.44, "volume_Å3_per_atom": 23.5, "magnetic_order": "none", "formation_energy_with_spin_orbit_eV_per_atom": -0.553, "band_gap_with_spin_orbit_eV": 0.0, "states_at_fermi_level_with_spin_orbit_per_eV_per_atom": 0.6, "dimensions_of_bonding": 3, "is_polar": false, "nearest_neighbours_Å": {"Ir–C": 1.94, "La–C": 2.75, "La–In": 3.37}, "neighbours": {"La": "2 C at 2.75 Å (180° apart), 4 Ir at 3.37 Å, 4 In at 3.37 Å and 6 La at 3.89 Å", "Ir": "2 C at 1.94 Å (180° apart) and 8 La at 3.37 Å", "In": "8 La at 3.37 Å [cube]", "C": "2 Ir at 1.94 Å (180° apart) and 4 La at 2.75 Å [CIr₂La₄ octahedron]"}, "shortest_distances_of_other_pairs_Å": {"Ir–Ir": 3.89, "In–In": 3.89, "Ir–In": 3.89}, "lowest_mixture_of_other_formulas": [{"formula": "La11Ir4In9", "space_group": "Cmmm", "share_of_atoms": 0.343, "formation_energy_eV_per_atom": -0.75, "structure_is_from": "Alexandria"}, {"formula": "LaC2", "space_group": "I4/mmm", "share_of_atoms": 0.3, "formation_energy_eV_per_atom": -0.322, "structure_is_from": "the Materials Project"}, {"formula": "LaIrIn", "space_group": "Pnma", "share_of_atoms": 0.214, "formation_energy_eV_per_atom": -0.775, "structure_is_from": "Alexandria"}, {"formula": "LaIr", "space_group": "P6_3/mmc", "share_of_atoms": 0.143, "formation_energy_eV_per_atom": -0.8, "structure_is_from": "Alexandria"}], "energy_above_that_mixture_meV_per_atom": 83}, "structure": {"cell": {"a": 5.499, "c": 3.885}, "sites": [["La", "2e", 0, 0.5, 0.5], ["Ir", "1a", 0, 0, 0], ["In", "1c", 0.5, 0.5, 0], ["C", "1b", 0, 0, 0.5]], "relaxed_in": "r²SCAN", "before_relaxation": {"source": "a calculated one from the Alexandria database", "space_group": "P4/mmm", "cell": {"a": 5.486, "c": 3.916}, "sites": [["La", "2e", 0, 0.5, 0.5], ["Ir", "1a", 0, 0, 0], ["In", "1c", 0.5, 0.5, 0], ["C", "1b", 0, 0, 0.5]]}}, "notes_on_the_results": {"notes": ["The formation energy is relative to double hcp La, fcc Ir, tetragonal In and graphite.", "No lower state came from starting with parallel or opposed spins."]}, "run_times": {"relaxation_and_ground_state": ["The learned potential PET-MAD, first guess at the structure, which DFT may not use (5 atoms): 13 s on 4 vCPUs (Intel Xeon).", "r²SCAN single point, 12 runs: from 6 s (5 atoms, 320 k-points, light settings) to 25 s (10 atoms, 160 k-points, spin-polarised, light settings) on 4 vCPUs (AMD EPYC), summing to 2.4 min.", "r²SCAN relaxation (5 atoms, 300 k-points, 4 steps): 12 s on 4 vCPUs (AMD EPYC).", "r²SCAN single point with band energies (5 atoms, 350 k-points, bands at 194 k-points): 11 s on 4 vCPUs (AMD EPYC).", "r²SCAN single point with density of states (5 atoms, 250 k-points, 2,000-point k-mesh for the density of states): 13 s on 4 vCPUs (AMD EPYC).", "r²SCAN+SOC single point with density of states (5 atoms, 250 k-points, 2,000-point k-mesh for the density of states): 15 s on 16 vCPUs (AMD EPYC).", "Together these used 17 vCPU-minutes."]}}